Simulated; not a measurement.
{"material": "amorphous Fe₆₂B₁₇Co₁₄Ni₇", "nominal_atomic_percent": {"B": 17.0, "Co": 14.0, "Fe": 62.0, "Ni": 7.0}, "how_its_cells_were_made": "The learned potential PET-OMat-S 1.0 cooled 4 melts of about 100 atoms (starting temperature 2700 to 3000 K) at 73 to 82 K/ps, with its pressure corrected to DFT's, to 45% of their starting temperature, and then to 300 K in a few ps. VASP, in r²SCAN at one k-point, with collinear spin from a ferromagnetic start, then relaxed each glass's atoms and volume at 0 K. So fast a quench leaves more disorder than a real glass has, and the composition may really crystallise or unmix.", "cell": "Number 1 of 4. One cell's values scatter about the glass's.", "atoms_in_the_cell": {"B": 16, "Co": 14, "Fe": 61, "Ni": 7}, "structure": {"method": "A learned potential's quench, relaxed in r²SCAN by VASP.", "cubic_cell_side_angstrom": 10.144, "positions_angstrom": {"B": [[1.99, 0.41, 7.74], [3.93, 6.81, 8.45], [6.96, 7.24, 1.59], [6.78, 8.44, 2.91], [3.92, 0.55, 4.97], [5.98, 0.4, 7.23], [0.5, 10.06, 5.06], [10.02, 3.02, 4.84], [6.96, 5.34, 4.71], [6.15, 2.92, 0.53], [4.65, 9.24, 0.75], [1.12, 4.46, 7.83], [4.28, 6.08, 1.48], [3.82, 3.74, 3.56], [1.33, 5.28, 3.61], [7.16, 1.47, 0.41]], "Co": [[9.85, 7.11, 9.51], [8.75, 1.92, 9.2], [5.19, 9.45, 9.0], [7.46, 10.0, 8.56], [4.98, 7.84, 2.18], [1.85, 3.9, 9.68], [2.2, 0.74, 3.81], [4.89, 3.74, 1.84], [7.79, 6.82, 3.52], [3.21, 8.72, 8.02], [7.49, 1.87, 7.08], [7.6, 7.89, 9.89], [3.13, 9.6, 1.99], [3.6, 5.43, 9.97]], "Fe": [[0.89, 1.49, 9.3], [2.34, 2.66, 7.75], [7.88, 10.12, 3.66], [9.24, 9.71, 9.97], [5.83, 1.54, 8.95], [8.22, 3.41, 0.98], [7.07, 3.56, 8.87], [5.88, 7.61, 4.74], [5.43, 7.26, 10.03], [2.68, 2.12, 1.42], [0.85, 5.6, 0.94], [9.84, 5.97, 7.17], [9.81, 4.14, 2.88], [4.98, 1.17, 1.06], [3.18, 0.53, 9.66], [9.25, 5.26, 4.89], [5.11, 5.69, 3.34], [9.83, 0.24, 7.42], [6.71, 9.59, 1.15], [6.7, 2.02, 2.58], [8.72, 8.19, 7.76], [1.36, 6.88, 5.04], [8.96, 1.16, 5.44], [9.6, 3.15, 7.0], [10.12, 6.71, 3.02], [3.48, 8.39, 4.13], [1.75, 6.4, 8.6], [7.95, 3.06, 4.49], [4.87, 9.27, 6.08], [9.34, 8.34, 5.06], [4.27, 3.22, 9.5], [7.27, 4.61, 2.78], [0.98, 0.28, 1.36], [1.28, 1.71, 5.87], [0.41, 2.82, 1.12], [6.03, 1.36, 5.22], [4.26, 1.78, 3.3], [3.16, 5.28, 4.66], [5.44, 5.31, 8.29], [1.76, 3.16, 3.7], [3.5, 2.74, 5.44], [7.76, 5.93, 8.68], [5.62, 3.63, 4.51], [2.69, 4.54, 1.99], [1.16, 9.12, 9.14], [10.11, 1.44, 3.38], [0.93, 8.12, 7.0], [3.94, 0.99, 7.2], [2.53, 6.87, 2.57], [7.42, 4.33, 6.59], [7.68, 6.72, 6.14], [1.28, 4.33, 5.78], [3.21, 4.87, 7.31], [7.39, 9.46, 6.14], [1.04, 8.87, 3.44], [9.68, 4.38, 9.26], [3.51, 7.15, 6.35], [3.14, 7.86, 0.18], [6.0, 7.69, 7.55], [8.83, 8.5, 2.01], [6.25, 5.14, 0.54]], "Ni": [[0.99, 8.07, 1.13], [8.75, 1.01, 1.54], [5.33, 5.55, 5.95], [2.34, 9.62, 5.88], [5.21, 3.18, 7.09], [5.39, 9.87, 3.48], [8.56, 5.98, 1.16]]}}, "density": {"method": "The volume that VASP's r²SCAN gave after the learned potential's quench.", "known_error": "Against 31 measured amorphous metals it was 3% high on average, and its root-mean-square error in a change was 9%.", "g_per_cm3": 7.66}}